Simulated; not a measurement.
{"formula": "Tl2MnSnTe4", "space_group": "I-42m", "property": "Bader charges", "method": {"name": "r²SCAN+rVV10, with Bader's analysis of the density", "program": "our DFT code", "known_error": "In our tests on over 100 crystals, our DFT code's and VASP's mean charges of an element differed by 0.01 e in the median, and by about 0.3 e at most, in perchlorates, where our DFT code's match a calculation with all the electrons."}, "notes": ["A Bader charge is not an oxidation state: in a salt it's usually smaller, and in an alloy it also counts how the atoms share the space.", "Our own script averages the atoms' charges, and gives any maximum of the density on a bond between two like atoms of a non-metal or metalloid to those atoms.", "The values leave out spin–orbit coupling.", "The remaining notes are on the crystal's structure and ground state.", "Without a U, the gap in r²SCAN+rVV10 of a compound with moments on an open d shell can be several times too narrow.", "With spin–orbit coupling a gap in r²SCAN+rVV10 is usually too narrow, so it needn't be nearer the real one than the gap without.", "r²SCAN+rVV10 can choose the wrong magnetic order, or give one to a crystal that really has none."], "values": {"mean_charges_e": {"Tl": 0.49, "Mn": 0.96, "Sn": 0.78, "Te": -0.68}, "mean_basin_volumes_Å3": {"Tl": 29.2, "Mn": 16.4, "Sn": 23.5, "Te": 39.6}}, "structure": {"cell": {"a": 8.52, "c": 7.067}, "sites": [["Tl", "4c", 0, 0.5, 0], ["Mn", "2a", 0, 0, 0], ["Sn", "2b", 0, 0, 0.5], ["Te", "8i", 0.1774, 0.1774, 0.2491]], "relaxed_in": "r²SCAN+rVV10", "starting_structure": "a measured one from the Crystallography Open Database"}, "ground_state": {"method": "r²SCAN+rVV10", "program": "our DFT code", "energy_above_hull_meV_per_atom": 0, "magnetic_order": "antiferromagnetic"}, "run_times": {"this_property": ["Our DFT code, r²SCAN+rVV10 single point with Bader charges (16 atoms, 72 k-points, spin-polarised): 48 s on 16 vCPUs (AMD EPYC)."]}}